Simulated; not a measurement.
{"formula": "SrCu4Sn12", "space_group": "Im-3", "property": "plasma frequency and Fermi velocity", "method": {"name": "r²SCAN", "program": "The DFT code and BoltzTraP2 26.3.1", "known_error": "In our tests on 28 metals, its plasma frequencies missed the measured ones by 13% in the median and were mostly too high, most of all in the magnets Fe and FeSn, at 1.7 and 2.6 times the measured."}, "notes": ["BoltzTraP2 interpolated the bands from 533 irreducible k-points. The sums over the Fermi surface are at 300 K, without spin–orbit coupling. The plasma frequency is Drude's, unscreened. All electrons are taken to have one mean free path λ, which isn't calculated. Correlations that make electrons heavier are left out.", "The remaining notes are on the crystal's structure and ground state.", "r²SCAN puts grey tin, the reference for Sn, about 0.1 eV per atom too far below white tin, the metal (against the real difference in Mehl et al., arXiv:2010.07168). So a metal's formation energy can be about 0.1 eV too high for each Sn atom, as our fit to measured intermetallics also finds, with a wide scatter. That changes its energy above the hull only where elemental Sn is a competing phase."], "values": {"plasma_frequency_eV": 3.93, "rms_fermi_velocity_1e5_m_per_s": 5.94, "resistivity_times_mean_free_path_1e-16_ohm_m2": 20.1}, "structure": {"cell": {"a": 9.37}, "sites": [["Sr", "2a", 0, 0, 0], ["Cu", "8c", 0.25, 0.25, 0.25], ["Sn", "24g", 0, 0.1638, 0.3442]], "relaxed_in": "r²SCAN", "starting_structure": "a calculated one from the Alexandria database"}, "ground_state": {"method": "r²SCAN", "program": "dft", "energy_above_hull_meV_per_atom": 86, "magnetic_order": "none"}, "notes_on_the_results": {"notes": ["On their own k-mesh, these sums have 0.40 states per eV and atom at the Fermi level."]}, "run_times": {"this_property": ["r²SCAN single point with band energies, 9 runs (17 atoms, 5×5×5 k-mesh): from 15 s (bands at 35 k-points) to 79 s (bands at 533 k-points) on 16 vCPUs, summing to 6.5 min.", "BoltzTraP2, band interpolation and Boltzmann transport, 5 runs (17 atoms, 10 bands): from 5 s (83 irreducible k-points) to 7 s (533 irreducible k-points) on 4 vCPUs (AMD EPYC), summing to 31 s.", "Together these used 1.8 vCPU-hours."]}}